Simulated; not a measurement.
{"formula": "In2SnTe", "space_group": "I-42d", "property": "surface energy and band edges", "of": {"face": "(0 0 1)", "termination": "half a plane of In, with SnTe at 1.66 Å beneath it as cut"}, "method": {"name": "r²SCAN+rVV10 on a slab, with HSE06 for the band edges that are marked so", "program": "dft", "known_error": "In our tests on ten faces, ionisation energies were on average 0.4 eV off in HSE06 and 0.8 in r²SCAN, and up to 1.1 and 1.7 too low (MgO), and seven faces' affinities 0.3 and 0.4 eV off on average, and up to 0.9 and 1.2; the surface energy is untested."}, "notes": ["The cut leaves half of one plane on each side, and a face that ends in a whole plane can have very different values.", "The cut breaks 4.6 In–Sn (2.78 Å) and 4.6 In–Te (2.93 Å) bonds per nm², for the two new faces together.", "The slab is bare and stoichiometric. A learned potential (PET-OMat) chose its cut and starting positions, from which r²SCAN+rVV10 relaxed it, with its middle held. A reconstruction may have been missed.", "The remaining notes are on the crystal's structure and ground state.", "With spin–orbit coupling a gap in r²SCAN+rVV10 is usually too narrow, so it needn't be nearer the real one than the gap without."], "caution": "Some of these results are doubtful; see the notes after them.", "values": {"surface_energy_J_per_m2": 0.66, "ionisation_energy_eV": 4.45, "electron_affinity_eV": 4.33, "ionisation_energy_hse06_eV": 4.5, "electron_affinity_hse06_eV": 4.16, "gap_at_face_eV": 0.12, "tensile_surface_stress_averaged_over_directions_N_per_m": 1.2, "outer_atoms_move_out_from_slab_middle_A": {"In": -1.14}}, "structure": {"cell": {"a": 6.566, "c": 13.315}, "sites": [["In", "8d", 0.2298, 0.25, 0.125], ["Sn", "4a", 0, 0, 0], ["Te", "4b", 0, 0, 0.5]], "relaxed_in": "r²SCAN+rVV10", "starting_structure": "a calculated one from the Alexandria database", "slab": {"atoms": 24, "thickness_A": 20.0, "surface_cell": {"a": 6.57, "b": 6.57, "gamma": 90.0}}}, "ground_state": {"method": "r²SCAN+rVV10", "program": "dft", "energy_above_hull_meV_per_atom": 21, "magnetic_order": "none"}, "notes_on_the_results": {"notes": ["Relaxing forms new Sn–Te bonds of 3.08 Å.", "It moves In atoms by up to 1.9 Å, so the values are of a face that has rearranged, and may no longer end as it was cut.", "The values leave out spin–orbit coupling, which takes the crystal's gap from 0.12 to 0.00 eV, and can move both band edges. If it inverts the bands, the real face may have states that cross the gap.", "Another cut of this face, which the learned potential puts about as low or lower, wasn't calculated to the end or failed a check.", "The remaining notes are on the crystal's structure and ground state.", "In r²SCAN+rVV10, a gap as narrow as this crystal's is often half the real one, or less."]}, "run_times": {"this_property": ["The learned potential PET-OMat, first guess at the structure, which DFT may not use (8 atoms): 10 s on 4 vCPUs (AMD EPYC).", "The learned potential PET-OMat, screening and relaxations of candidate slabs, 3 runs (at most 128 atoms): from 51 s (1 face) to 3.9 min (13 faces) on 16 vCPUs, summing to 5.7 min.", "r²SCAN+rVV10 relaxation in a fixed cell (24 atoms, 9 k-points, cell with vacuum, 6 steps): 84 s on 4 vCPUs (Intel Xeon 6975P-C).", "r²SCAN+rVV10 relaxation in a fixed cell (40 atoms, 9 k-points, cell with vacuum, 6 steps): 5 s on one H100 GPU.", "r²SCAN+rVV10 single point, 5 runs: from 19 s (8 atoms, 128 k-points) to 6.2 min (48 atoms, 15 k-points, cell with vacuum) on 4 vCPUs, summing to 10 min.", "r²SCAN+rVV10 single point, 2 runs (cell with vacuum): 4 s (40 atoms, 16 k-points) and 7 s (48 atoms, 45 k-points) on one H100 GPU.", "r²SCAN+rVV10 single point (16 atoms, 450 k-points): 71 s on 16 vCPUs (AMD EPYC).", "r²SCAN+rVV10 single point with band energies (40 atoms, 16 k-points, bands at 20 k-points, cell with vacuum): 6 s on one H100 GPU.", "r²SCAN+rVV10 single point with band energies (8 atoms, 75 k-points, bands at 1 k-point): 11 s on 4 vCPUs (Intel Xeon Platinum 8259CL).", "HSE06 single point with band energies (8 atoms, 75 k-points, bands at 1 k-point): 26 s on 16 vCPUs (Intel Xeon).", "HSE06 single point with band energies, 2 runs (8 atoms, 75 k-points, bands at 3 k-points): 62 to 74 s each on 16 vCPUs (Intel Xeon).", "r²SCAN+rVV10 single point, 4 runs: from 33 s (16 atoms, 9 k-points, cell with vacuum) to 57 s (16 atoms, 60 k-points) on 4 vCPUs (Intel Xeon), summing to 2.9 min.", "r²SCAN+rVV10 single point, 15 runs: from 20 s (16 atoms, 72 k-points) to 9.6 min (64 atoms, 35 k-points, cell with vacuum) on 16 vCPUs, summing to 35 min.", "HSE06 single point, 4 runs (cell with vacuum): from 72 s (16 atoms, 9 k-points) to 16 min (48 atoms, 6 k-points) on 16 vCPUs (Intel Xeon), summing to 24 min.", "r²SCAN+rVV10 relaxation in a fixed cell, 6 runs (cell with vacuum): from 63 s (16 atoms, 16 k-points, 8 steps) to 4.4 min (48 atoms, 6 k-points, 12 steps) on 16 vCPUs, summing to 15 min.", "r²SCAN+rVV10 single point with band energies, 3 runs (cell with vacuum): from 96 s (24 atoms, 25 k-points, bands at 16 k-points) to 12 min (64 atoms, 12 k-points, bands at 17 k-points) on 16 vCPUs (Intel Xeon), summing to 21 min.", "Together these used 29 vCPU-hours and 23 s of an H100.", "These runs were for 6 cuts of its faces together."]}}